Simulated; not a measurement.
{"formula": "Rh2CuZn", "space_group": "P4/mmm", "property": "plasma frequency and Fermi velocity", "method": {"name": "r²SCAN", "program": "The DFT code and BoltzTraP2 26.3.1", "known_error": "In our tests on 28 metals, its plasma frequencies missed the measured ones by 13% in the median and were mostly too high, most of all in the magnets Fe and FeSn, at 1.7 and 2.6 times the measured."}, "notes": ["BoltzTraP2 interpolated the bands from 858 irreducible k-points. The sums over the Fermi surface are at 300 K, without spin–orbit coupling. The plasma frequency is Drude's, unscreened. All electrons are taken to have one mean free path λ, which isn't calculated. Correlations that make electrons heavier are left out.", "These are the figures of the magnetic order that is given, and can change much with that order."], "caution": "The crystal's structure or ground state is in some doubt; see the notes after the results.", "structure": {"cell": {"a": 4.183, "c": 2.978}, "sites": [["Rh", "2e", 0, 0.5, 0.5], ["Cu", "1a", 0, 0, 0], ["Zn", "1c", 0.5, 0.5, 0]], "relaxed_in": "r²SCAN", "starting_structure": "a calculated one from the Open Quantum Materials Database"}, "values": {"plasma_frequency_eV": 6.03, "rms_fermi_velocity_1e5_m_per_s": 4.9, "resistivity_times_mean_free_path_1e-16_ohm_m2": 7.59, "lowest_plasma_frequency_eV": 5.89, "highest_plasma_frequency_eV": 6.29, "resistivity_times_mean_free_path_along_best_axis_1e-16_ohm_m2": 7.16, "resistivity_times_mean_free_path_along_worst_axis_1e-16_ohm_m2": 7.83, "spin_polarisation_of_current_percent": 5}, "ground_state": {"method": "r²SCAN", "program": "dft", "energy_above_hull_meV_per_atom": 67, "magnetic_order": "ferromagnetic"}, "notes_on_the_results": {"notes": ["The plasma frequency is 5.89 eV in the ab plane and 6.29 along c, with a root mean square of 6.03.", "The resistivity times λ is 7.83 × 10⁻¹⁶ Ω m² in the ab plane and 7.16 along c, with a harmonic mean of 7.59.", "The mean plasma frequency is 4.37 eV for the majority spin and 4.14 eV for the minority spin, which add in squares. In these sums the two spins have 0.29 and 0.46 states per eV and atom, with root-mean-square velocities of 5.72 and 4.31 × 10⁵ m/s. With one relaxation time, the current's spin polarisation is 5%, in favour of the majority spin.", "The remaining notes are on the crystal's structure and ground state.", "DFT often gives a metal weak moments that the real one lacks, so this one's may not be real.", "The ground state leaves out spin–orbit coupling, which is strong on Rh, and can change or remove the moments, and with them the order and any gap."]}, "run_times": {"this_property": ["r²SCAN single point with band energies (4 atoms, 3,872 k-points, bands at 150 k-points, spin-polarised): 35 s on 4 vCPUs (Intel Xeon).", "r²SCAN single point with band energies, 4 runs (4 atoms, 3,872 k-points, spin-polarised): from 6 s (bands at 336 k-points) to 18 s (bands at 320 k-points) on 16 vCPUs, summing to 42 s.", "BoltzTraP2, band interpolation and Boltzmann transport, 3 runs (4 atoms, 15 bands): from 18 s (858 irreducible k-points) to 38 s (336 irreducible k-points) on 4 vCPUs (AMD EPYC), summing to 80 s.", "Together these used 19 vCPU-minutes."]}}